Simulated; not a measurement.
{"formula": "LaCO", "space_group": "C2/m", "property": "point defect", "of": {"defect": "Cl on O's site"}, "method": {"name": "DD-RSH-CAM supercell at one k-point, with the atoms held where r²SCAN left them after a search in PBEsol, and corrected for its size", "program": "VASP 6.6.1, with our DFT code for the band gap and the permittivities, and pydefect 0.10.1 for the correction", "known_error": "Seventeen donors' levels were 0.19 eV from measured ones on average, but the six deeper than 0.1 eV were 0.4 off and the worst 1.7."}, "notes": ["Charges from +1 to −1 were calculated, in a supercell of 48 atoms whose images lie 9.7 Å apart. There, at one mean-value k-point, away from Γ, VASP relaxed eleven defect structures with PBEsol, and then, with r²SCAN, the best at each charge that the defect held. A relaxation stops, often at its first step in the second functional, once it is predicted to gain under 4 meV more in the first or 8 meV in the second, and that gain is counted. One that runs out of steps may have up to 50 meV left. The size correction (after Kumagai and Oba) uses a static permittivity of 12.9 to 15.1 by axis.", "Only the nearest neighbours are listed, so longer bonds may be left out.", "In our tests on nine oxides of Zn, Cd or main-group metals, DD-RSH-CAM's gap was always wider than the measured one, by 0.7 eV on average. So this gap may be too wide, and levels may lie nearer one edge or both than is given.", "The remaining notes are on the crystal's structure and ground state.", "The gap in r²SCAN is typically 20 to 30% too narrow, by our tests."], "caution": "Some of these results are doubtful; see the notes after them.", "structure": {"cell": {"a": 7.087, "b": 4.003, "c": 7.351, "beta": 95.47}, "sites": [["La", "4i", 0.184, 0, 0.2077], ["C", "4i", 0.4594, 0, 0.5718], ["O", "4i", 0.1524, 0, 0.8794]], "relaxed_in": "r²SCAN", "starting_structure": "a calculated one from the Materials Project"}, "values": {"host_band_gap_eV": 5.51, "stable_charges": null, "transition_levels": null}, "ground_state": {"method": "r²SCAN", "program": "our DFT code", "energy_above_hull_meV_per_atom": 34, "magnetic_order": "none"}, "notes_on_the_results": {"notes": ["VASP then ran DD-RSH-CAM on two of the defect's structures and on the perfect cell, with the atoms held. Those are the states that were stable in r²SCAN or might become so, and the hybrid hasn't tested any other charge. The valence-band top is the perfect cell's highest level, moved by r²SCAN's step from its k-point to the true top, and the gap of 5.5 eV is DD-RSH-CAM's by our DFT code. DD-RSH-CAM's share of exact exchange falls from 100% at short range to 23% at long range, which is the inverse of the crystal's electronic permittivity, and is half way between at 0.3 Å.", "The study in r²SCAN has these doubts. At a charge of −1, but for the move of the conduction-band bottom to HSE06's, electrons are bound hardly more deeply than in the perfect crystal, if at all, and may lie on the host. So that charge isn't counted. Whether a charge more negative than 0 is stable isn't known, since that turns on an energy that this method can't give. The hybrid ran only on its structures, so a level beside a charge of −1 isn't settled here either.", "A charge of −1 isn't counted, since its last carriers are probably the band's own, which only so small a cell holds near the defect.", "As the Fermi level rises through the gap, the defect's charge seems to go from +1 to −1. (+1/−1) isn't settled: at a charge of 0, the search for a trapped electron found only one that has at most a quarter of its orbital on any one atom, and whose depth this method can't give. Such a carrier can still be a small polaron that one atom shares with its neighbours. By r²SCAN or r²SCAN+rVV10, with the self-interaction taken out, most that we examined had over two thirds of their orbital on seven atoms. Whatever that state's energy, the charges +1 and −1 cross 4.57 eV above the valence-band top and 0.95 eV below the conduction-band bottom, so the donor level is at least that deep. The charge of −1 may not be stable at all, since the state at a charge of 0 may lie lower.", "Counting from the valence-band top, the study from r²SCAN's energies, in HSE06's gap of 4.4 eV, has (+1/−1) unsettled at 4.09 eV. Not all of that study's levels are settled.", "At a charge of +1, it has 4 La at 2.66 to 2.74 Å, 3 O at 2.99 to 3.03 Å and 3 C at 3.11 to 3.20 Å, where O had 4 La at 2.40 to 2.43 Å, 3 O at 2.93 Å and 3 C at 3.22 to 3.28 Å. At a charge of −1, it has 4 La at 2.72 to 2.79 Å, 3 O at 2.96 to 3.01 Å and 3 C at 3.20 to 3.28 Å, where O had 4 La at 2.40 to 2.43 Å, 3 O at 2.93 Å and 3 C at 3.22 to 3.28 Å.", "At a charge of +1, DD-RSH-CAM leaves a force of 0.8 eV/Å, net of any in the perfect cell, on an atom, so that state might gain up to some tenths of an eV by relaxing.", "Much of the conduction-band bottom lies on La, whose 4f levels r²SCAN misplaces, so the defect's levels are less sure than usual. At a charge of −1 the extra electrons spread widely from each of the search's usual starting structures that settled in PBEsol, whose conduction band lies too low. So four distorted starting structures were relaxed again at a k-point where that band lies 0.21 eV higher. None gave a settled structure with those electrons localised in the gap. A DX centre isn't ruled out."]}, "run_times": {"this_property": ["Our DFT code, r²SCAN DFPT permittivity and Born charges with their ground state (6 atoms, 96 k-points, further k-points of its own for the field's response): 7 s on 16 vCPUs (AMD EPYC).", "Our DFT code, RPA@r²SCAN dielectric matrix at one q-point with its ground state (6 atoms, 4 k-points, 932 empty bands, 150 eV screening cutoff): 10 s on 16 vCPUs (AMD EPYC).", "Our DFT code, DD-RSH-CAM single point (6 atoms, 50 k-points): 10 s on 16 vCPUs (AMD EPYC).", "Our DFT code, DD-RSH-CAM's screened stand-in single point with band energies (6 atoms, 50 k-points, bands at 3 k-points): 26 s on 16 vCPUs (AMD EPYC).", "Our DFT code, r²SCAN single point (6 atoms, 96 k-points): 7 s on 4 vCPUs (AMD EPYC).", "Our DFT code, HSE06 single point with band energies (6 atoms, 50 k-points, bands at 3 k-points): 30 s on 16 vCPUs (AMD EPYC).", "Our DFT code, r²SCAN single point with band energies (6 atoms, 192 k-points, bands at 4 k-points): 9 s on 4 vCPUs (AMD EPYC).", "Our DFT code, r²SCAN DFPT Γ-point phonons, permittivity and Born charges with their ground state (6 atoms, 96 k-points, further k-points of its own for the field's response): 13 s on 16 vCPUs (AMD EPYC).", "pydefect, finite-size charge corrections, 19 runs: 2 to 5 s each on 4 vCPUs, summing to 53 s.", "Its runs, timed or not, include those on the perfect crystal, and the semilocal search for the defect's structures."]}}